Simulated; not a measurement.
{"formula": "Sr2MgPd2", "space_group": "Fdd2", "property": "orbital make-up of the electronic states", "method": {"name": "r²SCAN, with Löwdin's projections of the states", "program": "our DFT code", "known_error": "In our tests on 61 crystals, our DFT code and VASP agreed within 0.05 eV on a centre and 1 point on a share nine times in ten, but another choice of orbitals often changes a share by 10 to 60% of itself, and typically moves a centre by 0.1 eV, or by 0.3 for an early metal's d and 0.7 for a metal's p."}, "notes": ["Our DFT code projects the states on free atoms' orbitals, made orthogonal by Löwdin's method, and our own script averages over energy, so counts and shares are approximate.", "A shell's centre is the mean energy of the middle 80% of its filled states, over all its element's atoms, and its marks are the means around their 10% and 90% points. Its count includes its share of the bonds, so a formally empty shell has one too.", "Energies are from the Fermi level, and states are counted down to −12 eV. A shell may have gaps between its marks, so its centre is a mean and needn't be a level. Weight in a distant band can pull a mark far out, and the centre too.", "Densities of states are of both spins, and are converged to about 5%, except beside narrow peaks and in dips. Those at the Fermi level are averaged over about 0.1 eV, so beside a steep edge they take in its tail.", "The empty d shell of Sr is projected on for the shares, and not for the counts.", "The d shell of Sr is wide enough to take in part of the neighbours' states, so its weight at the Fermi level can be too high."], "caution": "Some of these results are doubtful; see the notes after them.", "values": {"filled_shells": {"Pd 4d": {"electrons_per_atom": 9.7, "centre_eV": -2.86, "lower_mark_eV": -3.5, "upper_mark_eV": -2.1}}, "states_at_the_fermi_level_per_eV_per_atom": 0.39, "mean_states_per_eV_per_atom_in_ranges_from_the_fermi_level": {"−1.5 to 0 eV": 0.36, "−0.3 to 0 eV": 0.4, "0 to 0.3 eV": 0.4, "0 to 1.5 eV": 0.62}, "shares_at_the_fermi_level_percent": {"Sr 4d": 46, "Pd 4d": 11, "the rest": 43}, "states_at_the_fermi_level_per_eV_per_atom_of_its_element": {"Sr 4d": 0.45, "Pd 4d": 0.11}}, "structure": {"cell": {"a": 10.529, "b": 16.262, "c": 6.043}, "sites": [["Sr", "16b", 0.0799, 0.1994, 0], ["Mg", "8a", 0, 0, 0.2696], ["Pd", "16b", 0.0826, 0.1274, 0.5067]], "relaxed_in": "r²SCAN", "starting_structure": "a calculated one, made by putting other elements into a structure from the Materials Project or the Crystallography Open Database and relaxing it with the learned potential PET-OMat"}, "ground_state": {"method": "r²SCAN", "program": "our DFT code", "energy_above_hull_meV_per_atom": 9, "magnetic_order": "none"}, "notes_on_the_results": {"notes": ["Within 1.5 eV of the Fermi level the density of states, per eV and atom and averaged over about 0.1 eV, is highest (0.92) at the upper end of that range. Within 1.5 eV of the Fermi level it is lowest (0.26) at −1.35 eV.", "The rest of the states lies in shells that aren't named, such as most elements' outer s, or in no orbital, as between the atoms. At the Fermi level it is so large that the named shells are a poor description. Most metals' empty p shells aren't projected on, so their neighbours' counts and shares take in part of that weight.", "The remaining notes are on the crystal's structure and ground state.", "Another structure of this formula, one built by analogy with a form of Ca₂MgPd₂, in space group Immm, lies 5 meV per atom below the crystal."]}, "run_times": {"this_property": ["Our DFT code, r²SCAN single point with density of states, 2 runs (10 atoms, 7×7×7 k-mesh, 13×13×13 k-mesh for the density of states): 91 to 93 s each on 16 vCPUs (AMD EPYC).", "Of these, the runs added for the analysis of the shells (methods run: r²SCAN) used 25 vCPU-minutes.", "Of these, the runs added for the analysis of the Fermi level (methods run: r²SCAN) used 24 vCPU-minutes.", "A calculation may also rest on runs that weren't added for it."]}}